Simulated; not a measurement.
{"formula": "FeRhSb4", "space_group": "P-1", "property": "relaxed structure and formation energy", "method": {"name": "r²SCAN", "program": "dft", "known_error": "On magnetic metals in our tests, it missed measured formation enthalpies by 0.08 eV per atom and volumes by 2% on average. Its competing phases and elements may have used any of our builds. Put on one zero, their energies agreed within 0.13 meV per atom in nine of ten, but about one magnetic run in fifty ended in another state."}, "notes": ["A learned potential took the relaxation's first steps, and DFT finished it. No distortion of lower symmetry was looked for, except any that an order of spins or orbitals brings, so the crystal may be unstable against one.", "The values with spin–orbit coupling rest on a further run, with no atom moved and the spins started along c. All the others leave it out.", "The hull is built from a list of measured and predicted phases of these elements, in the same method. Most of those were relaxed by a learned potential and then loosely by DFT, which in a few left the potential's cell as it was.", "In our tests the cohesive energies of 22 transition metals missed by 0.4 eV per atom on average, and a compound carries its elements' errors in proportion.", "The states at the Fermi level are averaged over about 0.1 eV.", "A label such as Sb1 counts that element's sites, in the structure's order.", "The formation energy is relative to ferromagnetic bcc Fe, fcc Rh and rhombohedral Sb.", "Our list of phases has no other structure of this formula, so none was compared.", "r²SCAN puts the magnetic metals Cr, Fe and Co too low in energy beside many of their compounds, so one that has been made can seem unstable, most of all where that element is among its competing phases. In our tests, the formation energies of CoSb, Co₂P, Zr₂Co, HfCo₂, FeGe, FeSi and Cr₃Si lay about 0.1 to 0.2 eV per atom above measured ones, but those of Pt's alloys with Cr or Fe (CrPt₃, FePt, FePt₃ and Fe₃Pt) lay about as far below.", "r²SCAN can give a metal moments that are too large, or that the real one lacks, and can choose the wrong order."], "structure": {"cell": {"a": 6.57, "b": 6.674, "c": 6.688, "alpha": 62.6, "beta": 89.82, "gamma": 89.92}, "sites": [["Fe", "2i", 0.0008, 0.2514, 0.2372], ["Rh", "2i", 0.5, 0.275, 0.7221], ["Sb", "2i", 0.1371, 0.1563, 0.6388], ["Sb", "2i", 0.1378, 0.6446, 0.1608], ["Sb", "2i", 0.3566, 0.6633, 0.6666], ["Sb", "2i", 0.3601, 0.145, 0.1409]], "relaxed_in": "r²SCAN", "before_relaxation": {"source": "a calculated one, made by putting other elements into a structure from the Materials Project or the Crystallography Open Database and relaxing it with the learned potential PET-OMat", "space_group": "P2/m", "cell": {"a": 5.834, "b": 3.333, "c": 6.573, "beta": 90.17}, "sites": [["Fe", "1a", 0, 0, 0], ["Rh", "1h", 0.5, 0.5, 0.5], ["Sb", "2m", 0.1837, 0, 0.6494], ["Sb", "2n", 0.2992, 0.5, 0.1346]]}}, "values": {"formation_energy_eV_per_atom": -0.206, "energy_above_hull_meV_per_atom": 90, "cohesive_energy_eV_per_atom": 3.59, "band_gap_eV": 0.0, "states_at_fermi_level_per_eV_per_atom": 0.45, "unenhanced_sommerfeld_coefficient_mJ_per_K2_per_mol_of_atoms": 1.06, "density_g_per_cm3": 8.24, "volume_Å3_per_atom": 21.7, "magnetic_order": "antiferromagnetic", "kind_of_order_is_decided_in_this_method": true, "net_moment_μB_per_formula_unit": 0.0, "formation_energy_with_spin_orbit_eV_per_atom": -0.203, "band_gap_with_spin_orbit_eV": 0.0, "states_at_fermi_level_with_spin_orbit_per_eV_per_atom": 0.45, "dimensions_of_bonding": 3, "is_polar": false, "nearest_neighbours_Å": {"Fe–Sb": 2.56, "Rh–Sb": 2.61}, "neighbours": {"Fe": "6 Sb at 2.56 to 2.63 Å [octahedron, angles 80 to 99°]", "Rh": "6 Sb at 2.61 to 2.68 Å and 1 Rh at 3.10 Å", "Sb1": "2 Fe at 2.62 Å, 1 Rh at 2.65 Å and 1 Sb at 2.91 Å", "Sb2": "2 Fe at 2.59 Å, 1 Rh at 2.64 Å and 1 Sb at 2.91 Å", "Sb3": "1 Fe at 2.56 Å, 2 Rh at 2.61 and 2.62 Å and 1 Sb at 2.88 Å", "Sb4": "1 Fe at 2.63 Å, 2 Rh at 2.68 Å and 1 Sb at 2.88 Å"}, "shortest_distances_of_other_pairs_Å": {"Fe–Fe": 3.37}, "lowest_mixture_of_other_formulas": [{"formula": "RhSb3", "space_group": "Im-3", "share_of_atoms": 0.667, "formation_energy_eV_per_atom": -0.443, "structure_is_from": "the Materials Project"}, {"formula": "Fe", "share_of_atoms": 0.167}, {"formula": "Sb", "share_of_atoms": 0.167}], "energy_above_that_mixture_meV_per_atom": 90}, "notes_on_the_results": {"notes": ["The crystal's relaxation began in space group P2/m with 6 atoms in the primitive cell, and didn't keep that symmetry."]}, "run_times": {"relaxation_and_ground_state": ["r²SCAN single point, 24 runs: from 6 s (6 atoms, 240 k-points, light settings) to 70 s (24 atoms, 64 k-points, spin-polarised, light settings) on 4 vCPUs, summing to 11 min.", "r²SCAN single point, 5 runs (spin-polarised): from 26 s (24 atoms, 64 k-points, light settings) to 54 s (24 atoms, 192 k-points) on 16 vCPUs, summing to 2.8 min.", "r²SCAN single point, 2 runs (24 atoms, 192 k-points, spin-polarised): 5 to 6 s each on one H100 GPU.", "r²SCAN relaxation, 5 runs (spin-polarised): from 36 s (6 atoms, 288 k-points, 7 steps) to 1.9 min (12 atoms, 160 k-points, 6 steps) on 4 vCPUs, summing to 5.6 min.", "r²SCAN relaxation, 3 runs (spin-polarised): from 5 s (12 atoms, 144 k-points, 6 steps) to 7 s (6 atoms, 672 k-points, 11 steps) on one H100 GPU, summing to 17 s.", "r²SCAN relaxation, 4 runs (spin-polarised): from 35 s (12 atoms, 180 k-points, 9 steps) to 2.3 min (24 atoms, 96 k-points, 6 steps) on 16 vCPUs, summing to 5.8 min.", "r²SCAN single point with band energies (24 atoms, 192 k-points, bands at 294 k-points, spin-polarised): 9 s on one H100 GPU.", "r²SCAN single point with density of states (24 atoms, 45 k-points, 360-point k-mesh for the density of states, spin-polarised): 61 s on 16 vCPUs (AMD EPYC).", "r²SCAN+SOC single point with density of states (24 atoms, 45 k-points, 360-point k-mesh for the density of states): 51 min on 16 vCPUs (AMD EPYC).", "Together these used 17 vCPU-hours and 37 s of an H100."]}}